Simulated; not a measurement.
{"formula": "BaMo3Se3", "space_group": "P6_3/m", "property": "Bader charges", "method": {"name": "r²SCAN, with Bader's analysis of the density", "program": "our DFT code", "known_error": "In our tests on over 100 crystals, our DFT code's and VASP's mean charges of an element differed by 0.01 e in the median, and by about 0.3 e at most, in perchlorates, where our DFT code's match a calculation with all the electrons."}, "notes": ["A Bader charge is not an oxidation state: in a salt it's usually smaller, and in an alloy it also counts how the atoms share the space.", "Our own script averages the atoms' charges, and gives any maximum of the density on a bond between two like atoms of a non-metal or metalloid to those atoms.", "Electrons between the atoms, as in an electride, count as an atom's unless the density has a maximum there."], "structure": {"cell": {"a": 9.037, "c": 4.498}, "sites": [["Ba", "2c", "1/3", "2/3", 0.25], ["Mo", "6h", 0.0351, 0.183, 0.25], ["Se", "6h", 0.3724, 0.3009, 0.25]], "relaxed_in": "r²SCAN", "starting_structure": "a calculated one from the Materials Project"}, "values": {"mean_charges_e": {"Ba": 1.44, "Mo": 0.56, "Se": -1.04}, "mean_basin_volumes_Å3": {"Ba": 26.6, "Mo": 14.9, "Se": 29.2}}, "ground_state": {"method": "r²SCAN", "program": "our DFT code", "energy_above_hull_meV_per_atom": 61, "magnetic_order": "none"}, "run_times": {"this_property": ["Our DFT code, r²SCAN single point with Bader charges (14 atoms, 396 k-points): 14 s on 16 vCPUs (AMD EPYC)."]}}